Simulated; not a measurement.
{"formula": "Sr12P6O", "space_group": "R-3", "property": "Bader charges", "method": {"name": "r²SCAN+rVV10, with Bader's analysis of the density", "program": "our DFT code", "known_error": "In our tests on over 100 crystals, our DFT code's and VASP's mean charges of an element differed by 0.01 e in the median, and by about 0.3 e at most, in perchlorates, where our DFT code's match a calculation with all the electrons."}, "notes": ["Sites are numbered by element in the order of the structure's list, and are given only where an element's atoms differ by 0.05 e or more.", "A Bader charge is not an oxidation state: in a salt it's usually smaller, and in an alloy it also counts how the atoms share the space.", "Our own script averages the atoms' charges, and gives any maximum of the density on a bond between two like atoms of a non-metal or metalloid to those atoms.", "The remaining notes are on the crystal's structure and ground state.", "r²SCAN+rVV10 can give a metal moments that are too large, or that the real one lacks, and can choose the wrong order."], "caution": "Some of these results are doubtful; see the notes after them.", "structure": {"cell": {"a": 13.003, "c": 12.385}, "sites": [["Sr", "18f", 0.0325, 0.2122, 0.3962], ["Sr", "18f", 0.047, 0.1915, 0.8839], ["P", "18f", 0.0556, 0.2805, 0.6501], ["O", "3a", 0, 0, 0]], "relaxed_in": "r²SCAN+rVV10", "starting_structure": "a calculated one from the Alexandria database"}, "values": {"mean_charges_e": null}, "ground_state": {"method": "r²SCAN+rVV10", "program": "our DFT code", "energy_above_hull_meV_per_atom": 121, "magnetic_order": "ferromagnetic", "kind_of_order_is_decided_in_this_method": false}, "notes_on_the_results": {"notes": ["A run for this analysis departs from the ground state's: a moment differs by 1.86 μB. So one of the two isn't converged, or they are in different states. For that reason its figures, which follow, don't count as the crystal's values.", "Bader charges, in e, as each element's mean: Sr +1.26, P −2.16 and O −1.60.", "The density has maxima away from the nuclei, whose 0.62 electrons per formula unit belong to no atom.", "Where an element's atoms differ, their charges by site are: Sr1 +1.31 and Sr2 +1.21.", "The atoms' regions have mean volumes, in Å³, of: Sr 24.6, P 45.7 and O 20.2. They leave out 3% of the cell, where the density is under 0.001 electrons per bohr³ or belongs to no atom.", "The remaining notes are on the crystal's structure and ground state.", "The magnetic order is undecided, since a rougher run with opposed spins, which are slight within the atomic spheres, ended near or below parallel spins and wasn't followed up."]}, "run_times": {"this_property": ["Our DFT code, r²SCAN+rVV10 single point with Bader charges (19 atoms, 160 k-points, spin-polarised): 2.0 min on 16 vCPUs (Intel Xeon)."]}}